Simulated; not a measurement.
{"formula": "Mg2MoO4", "space_group": "P4_122", "property": "refractive index and optical absorption", "method": {"name": "r²SCAN+U by independent particles, moved to HSE06's gap, without excitons, local fields, phonons or spin–orbit coupling", "program": "dft", "known_error": "We have no test on magnets, and in our tests on 54 other crystals with direct gaps over 1.2 eV, it missed the refractive index measured below the gap by 3% on average."}, "notes": ["Those differ slightly, which adds to the error of any difference between the runs, and can by itself fail a check.", "In a magnet one shift for all transitions is crude, and those within an ion's own shell, which colour many such crystals, are missing.", "The onsets share the error of HSE06's gap. In our one test on a magnet of a 4d or 5d metal HSE06's gap was about 2 eV wider than the measured one, and in 44 magnetic insulators of 3d metals it missed by 0.7 eV on average.", "The remaining notes are on the crystal's structure and ground state.", "The gap in r²SCAN+U may be too narrow, but a U on Mo or W can also open a gap in a crystal that is really a metal.", "r²SCAN+U can choose the wrong magnetic order, or give one to a crystal that really has none."], "caution": "Some of these results are doubtful; see the notes after them.", "values": {"refractive_index_at_long_wavelengths": 2.03, "electronic_permittivity": 4.1, "refractive_index_at_589_nm": 2.15, "refractive_index_at_589_nm_by_polarisation": {"across c": 2.21, "along c": 2.03}, "birefringence_at_long_wavelengths": 0.119, "birefringence_at_589_nm": 0.176, "abbe_number": null, "onset_of_direct_absorption_at_1_per_μm_eV": 2.1, "onset_above_band_gap_eV": 0.23, "onset_of_direct_absorption_at_10_per_μm_eV": 3.97, "direct_absorption_at_589_nm_per_μm": 1.1, "efficiency_of_an_ideal_solar_cell_0.5_μm_thick_by_direct_absorption_percent": 8.8}, "structure": {"cell": {"a": 6.028, "c": 8.674}, "sites": [["Mg", "4a", 0, 0.2456, 0], ["Mg", "4c", 0.2453, 0.2453, 0.375], ["Mo", "4b", 0.5, 0.2466, 0], ["O", "8d", 0.0225, 0.2581, 0.7582], ["O", "8d", 0.2546, 0.4842, 0.9939]], "relaxed_in": "r²SCAN+U (U = 2.7 eV on Mo)", "starting_structure": "a calculated one from the Alexandria database"}, "ground_state": {"method": "r²SCAN+U", "program": "dft", "energy_above_hull_meV_per_atom": 30, "magnetic_order": "antiferromagnetic"}, "notes_on_the_results": {"notes": ["Every transition is moved up by 0.09 eV, which makes the least direct gap 1.88 eV, as in HSE06. That is also its band gap, to within 0.02 eV.", "The transition across r²SCAN+U's least direct gap is forbidden or nearly so: its Kane energy 2|p|²/m is under 0.01 eV. The first transition at that point whose mean Kane energy is 1 eV or more lies 2.42 eV higher.", "The polarisations' onsets lie close together: their spread, from where one reaches 1 per μm to where all do, is 0.04 eV.", "Up to 9 eV, the mean ε₂, smoothed, has 5 peaks, of which the lowest in energy and the most prominent are 0.34 at 2.2 eV, 3.1 at 4.2 eV, 2.2 at 5.2 eV and 5.4 at 8.6 eV.", "Light of 589 nm lies above the direct gap, so the index there is the real part of a complex one, which we haven't tested and which can change fast with the wavelength. The mean index doesn't rise from 656 nm to 486, where it is 2.11 and 2.10, so it has no Abbe number.", "Sunlight (AM1.5G) offers 17.9 mA/cm² above the band gap of 1.86 eV, of which a film 500 nm thick on a mirror, with no reflection at its front, absorbs 6.2. With only the radiative loss of a perfect absorber with that gap, a film's efficiency would be 8.8%.", "HSE06 can hold up moments and open a false gap in a compound of a 4d or 5d metal that is really a metal, as many ruthenates and molybdates are.", "The remaining notes are on the crystal's structure and ground state.", "A U works against bonds between atoms of Mo or W, and favours moments in their place: in our tests with r²SCAN, it removed the pairs of MoO₂'s measured structure, and took the real La₂Mo₂O₇ from 9 to 67 meV per atom above the hull. Here such atoms have moments and lie near enough to bond, so those moments, the structure and any gap may be false, and the crystal may seem more stable than it is."]}, "run_times": {"this_property": ["HSE06 single point with band energies (56 atoms, 8 k-points, bands at 1 k-point, spin-polarised): 59 s on 32 vCPUs (AMD EPYC).", "PBEsol+U single point, 2 runs (56 atoms, 4 k-points, spin-polarised): 14 to 17 s each on 4 vCPUs (AMD EPYC).", "PBEsol+U search for the lowest filling of the orbitals (56 atoms, 4 k-points, spin-polarised, light settings): 3.2 min on 16 vCPUs (Intel Xeon).", "HSE06 single point with band energies (56 atoms, 8 k-points, bands at 1 k-point, spin-polarised): 3.1 min on 32 vCPUs (AMD EPYC).", "r²SCAN+U single point with independent-particle optics, 2 runs (56 atoms, 3×3×3 k-mesh, spin-polarised): 52 s (1 k-point for the optics, 115 empty bands) and 16 min (186 empty bands) on 16 vCPUs (AMD EPYC).", "Together these used 7.7 vCPU-hours."]}}